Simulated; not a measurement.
{"formula": "Ce2Np2N7", "space_group": "Fd-3m", "property": "relaxed structure and formation energy", "method": {"name": "r²SCAN", "program": "dft", "known_error": "On compounds of Pa to Cm in our tests, with or without rVV10, it missed over 50 measured formation enthalpies by 0.07 to 0.08 eV per atom and 147 volumes by 2.2% on average."}, "notes": ["A learned potential took the relaxation's first steps, and DFT finished it. No distortion of lower symmetry was looked for, except any that an order of spins or orbitals brings, so the crystal may be unstable against one.", "The values with spin–orbit coupling rest on a further run, with no atom moved and the spins started along c. All the others leave it out. With Pa to Cm we haven't tested the coupling's effect on the formation energy against measurement, and it can differ much between functionals and between programs.", "The hull is built from a list of measured and predicted phases of these elements, in the same method. Most of those were relaxed by a learned potential and then loosely by DFT, which in a few left the potential's cell as it was.", "In our tests the cohesive energies of Th to Cm missed by up to 1 eV per atom.", "A label such as N1 counts that element's sites, in the structure's order.", "The formation energy is relative to fcc Ce, α-Np and N₂ molecules.", "Our list of phases has no other structure of this formula, so none was compared.", "A partly filled 5f shell has several states in r²SCAN, and a calculation can end in one that is up to 0.1 eV per atom above the lowest, with another gap and another ranking of the magnetic orders.", "The moments on neptunium are the spins alone, without the orbital moment, which opposes the spin and is usually as large or larger. The real moments on neptunium, and their order, may be quite different, or they may vanish.", "Neptunium has no stable isotope, so this crystal is radioactive.", "Its two gaps alone don't show whether spin–orbit coupling has inverted the bands.", "With spin–orbit coupling a gap in r²SCAN is usually too narrow, unless the bands are inverted, so it needn't be nearer the real one than the gap without.", "r²SCAN can choose the wrong magnetic order, or give one to a crystal that really has none."], "structure": {"origin_choice": 2, "cell": {"a": 10.711}, "sites": [["Ce", "16c", 0, 0, 0], ["Np", "16d", 0.5, 0.5, 0.5], ["N", "8a", 0.125, 0.125, 0.125], ["N", "48f", 0.4133, 0.125, 0.125]], "relaxed_in": "r²SCAN", "before_relaxation": {"source": "a calculated one from the Alexandria database", "space_group": "Fd-3m", "origin_choice": 2, "cell": {"a": 10.736}, "sites": [["Ce", "16c", 0, 0, 0], ["Np", "16d", 0.5, 0.5, 0.5], ["N", "8a", 0.125, 0.125, 0.125], ["N", "48f", 0.4132, 0.125, 0.125]]}}, "values": {"formation_energy_eV_per_atom": -1.397, "energy_above_hull_meV_per_atom": 11, "cohesive_energy_eV_per_atom": 5.96, "band_gap_eV": 0.57, "gap_is_direct": true, "least_direct_gap_eV": 0.57, "density_g_per_cm3": 9.21, "volume_Å3_per_atom": 13.97, "magnetic_order": "ferromagnetic", "kind_of_order_is_decided_in_this_method": true, "net_moment_μB_per_formula_unit": 1.0, "formation_energy_with_spin_orbit_eV_per_atom": -1.455, "band_gap_with_spin_orbit_eV": 0.33, "dimensions_of_bonding": 3, "is_polar": false, "nearest_neighbours_Å": {"Np–N": 2.11, "Ce–N": 2.32}, "neighbours": {"Ce": "8 N (2 at 2.32 and 6 at 2.58 Å), 6 Ce at 3.79 Å and 6 Np at 3.79 Å [distorted CeN₈ cube]", "Np": "6 N at 2.11 Å, 6 Np at 3.79 Å and 6 Ce at 3.79 Å [NpN₆ octahedron, angles 81 to 99°]", "N1": "4 Ce at 2.32 Å", "N2": "2 Np at 2.11 Å (128° apart) and 2 Ce at 2.58 Å"}, "lowest_mixture_of_other_formulas": [{"formula": "Ce3NpN6", "space_group": "R-3", "share_of_atoms": 0.606, "formation_energy_eV_per_atom": -1.542, "structure_is_from": "Alexandria"}, {"formula": "Np16N25", "space_group": "R3", "share_of_atoms": 0.311, "formation_energy_eV_per_atom": -1.52, "structure_is_by_analogy": true}, {"formula": "N2", "space_group": "Pa-3", "share_of_atoms": 0.083, "formation_energy_eV_per_atom": -0.016, "structure_is_from": "the Materials Project"}], "energy_above_that_mixture_meV_per_atom": 11}, "notes_on_the_results": {"notes": ["Through its 8 N, Ce shares edges with 6 Ce and 6 Np. Through its 6 N, Np shares edges with 6 Ce, and corners with 6 Np (Np–N–Np 128°).", "The relaxed crystal is itself among the listed phases, one from Alexandria.", "In its magnetic order, a distortion strains the crystal by up to 0.6% and shifts atoms by up to 0.03 Å, which is averaged out in the structure that is given. Before that averaging, half of Np has 6 N (4 at 2.07 and 2 at 2.11 Å) and half has 6 N (2 at 2.11 and 4 at 2.15 Å).", "The band gap is direct, at X. Both edges of the gap belong to the majority spin. r²SCAN puts the filled 5f levels of neptunium too high and the empty ones too low, so the real gap may be much wider than r²SCAN's."]}, "run_times": {"relaxation_and_ground_state": ["The learned potential PET-OMat, first guess at the structure, which DFT may not use (22 atoms): 10 s on 4 vCPUs (Intel Xeon).", "r²SCAN single point, 11 runs (22 atoms): from 24 s (5×5×5 k-mesh, light settings) to 2.1 min (4×4×4 k-mesh, spin-polarised, light settings) on 4 vCPUs (Intel Xeon), summing to 12 min.", "r²SCAN single point, 16 runs (spin-polarised): from 19 s (22 atoms, 7×7×7 k-mesh) to 4.1 min (22 atoms, 4×4×4 k-mesh, light settings) on 16 vCPUs, summing to 25 min.", "r²SCAN relaxation, 4 runs (22 atoms, spin-polarised): from 76 s (7×7×7 k-mesh, 2 steps) to 5.8 min (5×5×5 k-mesh, 12 steps) on 16 vCPUs, summing to 13 min.", "r²SCAN single point with band energies, 4 runs (22 atoms, spin-polarised): from 30 s (5×5×5 k-mesh, bands at 20 k-points) to 62 s (5×5×5 k-mesh, bands at 95 k-points) on 16 vCPUs, summing to 3.0 min.", "r²SCAN+SOC single point with band energies, 2 runs (22 atoms, 48 k-points): 6.9 min (bands at 11 k-points) and 10 min (with a search for the band edges over many further k-points) on 16 vCPUs.", "Together these used 16 vCPU-hours."]}}